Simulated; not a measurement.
{"formula": "MoCrCo", "space_group": "Imma", "property": "relaxed structure and formation energy", "method": {"name": "r²SCAN", "program": "dft", "known_error": "On magnetic metals in our tests, it missed measured formation enthalpies by 0.08 eV per atom and volumes by 2% on average. Its competing phases and elements may have used any of our builds. Put on one zero, their energies agreed within 0.13 meV per atom in nine of ten, but about one magnetic run in fifty ended in another state."}, "notes": ["A learned potential took the relaxation's first steps, and DFT finished it. No distortion of lower symmetry was looked for, except any that an order of spins or orbitals brings, so the crystal may be unstable against one.", "The hull is built from a list of measured and predicted phases of these elements, in the same method. Most of those were relaxed by a learned potential and then loosely by DFT, which in a few left the potential's cell as it was.", "In our tests the cohesive energies of 22 transition metals missed by 0.4 eV per atom on average, and a compound carries its elements' errors in proportion.", "The states at the Fermi level are averaged over about 0.1 eV.", "The formation energy is relative to bcc Mo, antiferromagnetic bcc Cr and ferromagnetic fcc Co (lower in r²SCAN than its usual form).", "Our list of phases has no other structure of this formula, so none was compared.", "r²SCAN puts the magnetic metals Cr, Fe and Co too low in energy beside many of their compounds, so one that has been made can seem unstable, most of all where that element is among its competing phases. In our tests, the formation energies of CoSb, Co₂P, Zr₂Co, HfCo₂, FeGe, FeSi and Cr₃Si lay about 0.1 to 0.2 eV per atom above measured ones, but those of Pt's alloys with Cr or Fe (CrPt₃, FePt, FePt₃ and Fe₃Pt) lay about as far below.", "r²SCAN can give a metal moments that are too large, or that the real one lacks, and can choose the wrong order."], "caution": "Some of these results are doubtful; see the notes after them.", "values": {"formation_energy_eV_per_atom": 0.171, "energy_above_hull_meV_per_atom": 171, "cohesive_energy_eV_per_atom": 4.44, "band_gap_eV": 0.0, "states_at_fermi_level_per_eV_per_atom": 0.65, "unenhanced_sommerfeld_coefficient_mJ_per_K2_per_mol_of_atoms": 1.54, "density_g_per_cm3": 9.17, "volume_Å3_per_atom": 12.48, "magnetic_order": "antiferromagnetic", "kind_of_order_is_decided_in_this_method": true, "net_moment_μB_per_formula_unit": 0.0, "dimensions_of_bonding": 3, "is_polar": false, "nearest_neighbours_Å": {"Cr–Cr": 2.31, "Cr–Co": 2.37, "Mo–Co": 2.74}, "neighbours": {"Mo": "6 Co (4 at 2.74 and 2 at 2.79 Å), 6 Cr (2 at 2.77 and 4 at 2.81 Å) and 4 Mo (2 at 2.85 and 2 at 2.95 Å)", "Cr": "2 Cr at 2.31 Å, 4 Co at 2.37 Å and 6 Mo (2 at 2.77 and 4 at 2.81 Å) [icosahedron]", "Co": "4 Cr at 2.37 Å, 2 Co at 2.42 Å and 6 Mo (4 at 2.74 and 2 at 2.79 Å) [icosahedron]"}, "lowest_mixture_of_other_formulas": [{"formula": "Co", "share_of_atoms": 0.333}, {"formula": "Cr", "share_of_atoms": 0.333}, {"formula": "Mo", "share_of_atoms": 0.333}], "energy_above_that_mixture_meV_per_atom": 171}, "structure": {"cell": {"a": 4.615, "b": 4.839, "c": 6.707}, "sites": [["Mo", "4e", 0, 0.25, 0.6253], ["Cr", "4c", 0.25, 0.25, 0.25], ["Co", "4a", 0, 0, 0]], "relaxed_in": "r²SCAN", "before_relaxation": {"source": "a calculated one from the Alexandria database", "space_group": "Imma", "cell": {"a": 4.641, "b": 4.83, "c": 6.706}, "sites": [["Mo", "4e", 0, 0.25, 0.6288], ["Cr", "4c", 0.25, 0.25, 0.25], ["Co", "4a", 0, 0, 0]]}}, "notes_on_the_results": {"notes": ["In its magnetic order, a distortion strains the crystal by up to 0.3%, which is averaged out in the structure that is given."]}, "run_times": {"relaxation_and_ground_state": ["The learned potential PET-OMat, first guess at the structure, which DFT may not use (6 atoms): 10 s on 4 vCPUs (Intel Xeon).", "r²SCAN single point, 15 runs: from 9 s (6 atoms, 5×5×5 k-mesh, spin-polarised) to 50 s (12 atoms, 288 k-points, spin-polarised, light settings) on 4 vCPUs (AMD EPYC), summing to 6.6 min.", "r²SCAN single point, 9 runs (spin-polarised): from 14 s (6 atoms, 8×8×8 k-mesh, light settings) to 43 s (6 atoms, 1,210 k-points) on 16 vCPUs (AMD EPYC), summing to 3.5 min.", "r²SCAN relaxation, 5 runs (6 atoms, 8×8×8 k-mesh, spin-polarised): from 14 s (5 steps) to 28 s (7 steps) on 16 vCPUs (AMD EPYC), summing to 97 s.", "r²SCAN single point with band energies, 2 runs (6 atoms, 1,210 k-points, bands at 688 k-points, spin-polarised): 38 s each on 16 vCPUs (AMD EPYC).", "Together these used 2.1 vCPU-hours."]}}